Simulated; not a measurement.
{"formula": "MnGe(BO3)2", "space_group": "R-3", "property": "effective masses", "method": {"name": "r²SCAN+U without spin–orbit coupling or phonons, as the bare bands' conductivity masses, averaged over each edge's carriers at 300 K", "program": "The DFT code and BoltzTraP2 26.3.1"}, "notes": ["A carrier's mass is the harmonic mean over directions.", "The distance to the next band is the least at one k-point, among the states within 0.1 eV of the edge.", "The masses are averaged over magnetic domains.", "The moments are held in their order, which a real crystal may have lost at 300 K. Another order, even of nearly the same energy, can halve or double a heavy mass.", "These masses can depend strongly on the U, and with the same U two codes differed by a quarter in one of our tests. Real carriers in such a crystal may hop as small polarons, which are left out.", "The remaining notes are on the crystal's structure and ground state.", "In our tests on oxides of divalent Mn or Ni, the gap in r²SCAN with a U was mostly too narrow, by up to 1.8 eV.", "r²SCAN+U can choose the wrong magnetic order, or give one to a crystal that really has none."], "caution": "Some of these results are doubtful; see the notes after them.", "values": {"electron_mass_mₑ": 0.78, "electron_masses_by_direction_mₑ": {"in the ab plane": 0.57, "along c": 2.9}, "electron_density_of_states_mass_mₑ": 0.9, "effective_density_of_conduction_states_at_300_K_per_cm3": 2.1e+19, "distance_to_the_next_conduction_band_of_its_spin_eV": 0.86, "hole_mass_mₑ": 6.7, "hole_masses_by_direction_mₑ": {"in the ab plane": 6.0, "along c": 8.9}, "hole_density_of_states_mass_mₑ": 10, "effective_density_of_valence_states_at_300_K_per_cm3": 8.5e+20, "distance_to_the_next_valence_band_of_its_spin_eV": 0.02}, "structure": {"cell": {"a": 4.635, "c": 14.838}, "sites": [["Mn", "3a", 0, 0, 0], ["Ge", "3b", 0, 0, 0.5], ["B", "6c", 0, 0, 0.2387], ["O", "18f", 0.0218, 0.3873, 0.9081]], "relaxed_in": "r²SCAN+U (U = 1.7 eV on Mn)", "starting_structure": "a calculated one from the Open Quantum Materials Database"}, "ground_state": {"method": "r²SCAN+U", "program": "dft", "energy_above_hull_meV_per_atom": 0, "magnetic_order": "antiferromagnetic"}, "notes_on_the_results": {"notes": ["The magnetic cell is twice as large as the crystal's primitive cell. That folds the bands, so the next band can be the same one, brought from another wavevector."], "on_the_method": {"known_error": "We have no test on magnets or on bands as narrow as its holes', whose masses depend strongly on the functional and the U, and whose real carriers often hop as small polarons."}}, "run_times": {"this_property": ["r²SCAN+U single point with band energies, 5 runs (20 atoms, 224 k-points, spin-polarised): from 33 s (bands at 263 k-points) to 43 s (bands at 320 k-points) on 16 vCPUs (AMD EPYC), summing to 3.3 min.", "BoltzTraP2, band interpolation and Boltzmann transport (20 atoms, 6 bands, 679 irreducible k-points): 13 s on 4 vCPUs (Intel Xeon).", "Together these used 54 vCPU-minutes."]}}